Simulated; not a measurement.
{"formula": "C28H40O2", "space_group": "P-1", "property": "electric field gradients and quadrupole couplings", "method": {"name": "r²SCAN+rVV10", "program": "dft", "known_error": "In our tests on 74 crystals, 83 quadrupole couplings of various elements lay typically 10% from the measured ones, and within 25% four times in five, though small ones can be far off."}, "notes": ["The gradients are for atoms at rest. Vzz is the tensor's principal value of largest size. A coupling is the size of eQVzz/h, for the isotope's tabulated quadrupole moment Q (Stone, IAEA, INDC(NDS)-0833, 2021). A site's number counts its element's sites in the structure's order.", "Our tests had no ²H. Where water or a CH₃, NH₃ or NH₄ group turns, a measured coupling is an average, and can be far smaller."], "caution": "Some of these results are doubtful; see the notes after them.", "structure": {"cell": {"a": 5.952, "b": 10.063, "c": 10.193, "alpha": 81.27, "beta": 76.71, "gamma": 79.46}, "sites": [["C", "2i", -0.0076, 0.2856, 0.3052], ["C", "2i", 0.0074, 0.3807, 0.4053], ["C", "2i", 0.0575, 0.2002, 0.7821], ["C", "2i", 0.0621, 0.139, 0.3676], ["C", "2i", 0.149, 0.3159, 0.1668], ["C", "2i", 0.1552, 0.233, 0.0574], ["C", "2i", 0.2632, 0.6934, 0.7102], ["C", "2i", 0.2808, 0.4172, 0.14], ["C", "2i", 0.3067, 0.1844, 0.8077], ["C", "2i", 0.3056, 0.265, 0.9229], ["C", "2i", 0.3979, 0.0328, 0.8426], ["C", "2i", 0.4372, 0.3655, 0.9065], ["C", "2i", 0.4321, 0.4473, 0.0113], ["C", "2i", 0.4642, 0.2345, 0.6751], ["H", "2i", 0.0124, 0.6922, 0.2389], ["H", "2i", 0.0551, 0.879, 0.534], ["H", "2i", 0.048, 0.5128, 0.6295], ["H", "2i", 0.0596, 0.8454, 0.1315], ["H", "2i", 0.0637, 0.15, 0.6931], ["H", "2i", 0.0497, 0.065, 0.303], ["H", "2i", 0.1088, 0.6445, 0.4978], ["H", "2i", 0.1838, 0.37, 0.4241], ["H", "2i", 0.2407, 0.1235, 0.3842], ["H", "2i", 0.2881, 0.7587, 0.7798], ["H", "2i", 0.2884, -0.0113, 0.9332], ["H", "2i", 0.2744, 0.4772, 0.2203], ["H", "2i", 0.3165, 0.5875, 0.7481], ["H", "2i", 0.3758, 0.7156, 0.6111], ["H", "2i", 0.3957, -0.0222, 0.7584], ["H", "2i", 0.4086, 0.3415, 0.6408], ["H", "2i", 0.3533, 0.7786, 0.3159], ["H", "2i", 0.4561, 0.1741, 0.5964], ["H", "2i", 0.4224, 0.9804, 0.1437], ["H", "2i", 0.4495, 0.6143, 0.1909], ["O", "2i", 0.039, 0.1395, 0.0781]], "relaxed_in": "r²SCAN+rVV10", "starting_structure": "a measured one from the Crystallography Open Database"}, "values": {"sites": {"C1": {"Vzz_1e21_V_per_m2": 0.55, "asymmetry": 0.43}, "C2": {"Vzz_1e21_V_per_m2": 0.33, "asymmetry": 0.5}, "C3": {"Vzz_1e21_V_per_m2": -0.9, "asymmetry": 0.99}, "C4": {"Vzz_1e21_V_per_m2": 0.91, "asymmetry": 0.73}, "C5": {"Vzz_1e21_V_per_m2": 3.12, "asymmetry": 0.4}, "C6": {"Vzz_1e21_V_per_m2": 4.0, "asymmetry": 0.16}, "C7": {"Vzz_1e21_V_per_m2": 0.93, "asymmetry": 0.7}, "C8": {"Vzz_1e21_V_per_m2": 2.93, "asymmetry": 0.36}, "C9": {"Vzz_1e21_V_per_m2": 0.59, "asymmetry": 0.42}, "C10": {"Vzz_1e21_V_per_m2": 3.19, "asymmetry": 0.38}, "C11": {"Vzz_1e21_V_per_m2": 1.12, "asymmetry": 0.66}, "C12": {"Vzz_1e21_V_per_m2": 2.88, "asymmetry": 0.36}, "C13": {"Vzz_1e21_V_per_m2": 3.33, "asymmetry": 0.01}, "C14": {"Vzz_1e21_V_per_m2": 0.34, "asymmetry": 0.71}, "H1": {"Vzz_1e21_V_per_m2": 2.82, "asymmetry": 0.04, "isotope": "2H", "quadrupole_coupling_size_MHz": 0.195, "highest_NQR_line_MHz": 0.148}, "H2": {"Vzz_1e21_V_per_m2": 2.79, "asymmetry": 0.04, "isotope": "2H", "quadrupole_coupling_size_MHz": 0.193, "highest_NQR_line_MHz": 0.146}, "H3": {"Vzz_1e21_V_per_m2": 2.8, "asymmetry": 0.01, "isotope": "2H", "quadrupole_coupling_size_MHz": 0.193, "highest_NQR_line_MHz": 0.146}, "H4": {"Vzz_1e21_V_per_m2": 2.79, "asymmetry": 0.01, "isotope": "2H", "quadrupole_coupling_size_MHz": 0.193, "highest_NQR_line_MHz": 0.146}, "H5": {"Vzz_1e21_V_per_m2": 2.79, "asymmetry": 0.04, "isotope": "2H", "quadrupole_coupling_size_MHz": 0.193, "highest_NQR_line_MHz": 0.147}, "H6": {"Vzz_1e21_V_per_m2": 2.81, "asymmetry": 0.01, "isotope": "2H", "quadrupole_coupling_size_MHz": 0.194, "highest_NQR_line_MHz": 0.146}, "H7": {"Vzz_1e21_V_per_m2": 2.81, "asymmetry": 0.03, "isotope": "2H", "quadrupole_coupling_size_MHz": 0.194, "highest_NQR_line_MHz": 0.147}, "H8": {"Vzz_1e21_V_per_m2": 2.78, "asymmetry": 0.01, "isotope": "2H", "quadrupole_coupling_size_MHz": 0.192, "highest_NQR_line_MHz": 0.145}, "H9": {"Vzz_1e21_V_per_m2": 2.8, "asymmetry": 0.03, "isotope": "2H", "quadrupole_coupling_size_MHz": 0.194, "highest_NQR_line_MHz": 0.147}, "H10": {"Vzz_1e21_V_per_m2": 2.8, "asymmetry": 0.01, "isotope": "2H", "quadrupole_coupling_size_MHz": 0.193, "highest_NQR_line_MHz": 0.145}, "H11": {"Vzz_1e21_V_per_m2": 2.82, "asymmetry": 0.02, "isotope": "2H", "quadrupole_coupling_size_MHz": 0.195, "highest_NQR_line_MHz": 0.147}, "H12": {"Vzz_1e21_V_per_m2": 2.95, "asymmetry": 0.08, "isotope": "2H", "quadrupole_coupling_size_MHz": 0.204, "highest_NQR_line_MHz": 0.157}, "H13": {"Vzz_1e21_V_per_m2": 2.82, "asymmetry": 0.04, "isotope": "2H", "quadrupole_coupling_size_MHz": 0.195, "highest_NQR_line_MHz": 0.148}, "H14": {"Vzz_1e21_V_per_m2": 2.81, "asymmetry": 0.03, "isotope": "2H", "quadrupole_coupling_size_MHz": 0.194, "highest_NQR_line_MHz": 0.147}, "H15": {"Vzz_1e21_V_per_m2": 2.81, "asymmetry": 0.04, "isotope": "2H", "quadrupole_coupling_size_MHz": 0.194, "highest_NQR_line_MHz": 0.148}, "H16": {"Vzz_1e21_V_per_m2": 2.77, "asymmetry": 0.01, "isotope": "2H", "quadrupole_coupling_size_MHz": 0.192, "highest_NQR_line_MHz": 0.144}, "H17": {"Vzz_1e21_V_per_m2": 2.78, "asymmetry": 0.01, "isotope": "2H", "quadrupole_coupling_size_MHz": 0.192, "highest_NQR_line_MHz": 0.145}, "H18": {"Vzz_1e21_V_per_m2": 2.8, "asymmetry": 0.03, "isotope": "2H", "quadrupole_coupling_size_MHz": 0.193, "highest_NQR_line_MHz": 0.147}, "H19": {"Vzz_1e21_V_per_m2": 2.78, "asymmetry": 0.04, "isotope": "2H", "quadrupole_coupling_size_MHz": 0.192, "highest_NQR_line_MHz": 0.146}, "H20": {"Vzz_1e21_V_per_m2": 2.95, "asymmetry": 0.08, "isotope": "2H", "quadrupole_coupling_size_MHz": 0.204, "highest_NQR_line_MHz": 0.157}, "O": {"Vzz_1e21_V_per_m2": -19.1, "asymmetry": 0.27, "Vzz_axis": "at 90° to its shortest bond (to C)", "isotope": "17O", "quadrupole_coupling_size_MHz": 11.8, "highest_NQR_line_MHz": 3.5}}}, "ground_state": {"method": "r²SCAN+rVV10", "program": "dft", "energy_above_hull_meV_per_atom": 113, "magnetic_order": "none"}, "notes_on_the_results": {"notes": ["By Löwdin's projections, O's p orbital along the axis of Vzz holds 1.86 electrons, and the two across it 1.43 each on average. These counts move charge from anions to cations, so they compare only between sites with like neighbours, and to about 0.03 electron. In our tests such counts followed large changes of a gradient, but not always those of about 10%.", "Where the asymmetry is near 1, Vzz's sign and axis say little.", "The remaining notes are on the crystal's structure and ground state.", "Its volume ends 9% smaller than in the measured structure from which it began. The calculation leaves out thermal and zero-point expansion.", "In our tests on crystals of molecules, so narrow a gap in r²SCAN+rVV10 was typically 25 to 40% narrower than HSE06's, which may itself be too narrow."]}, "run_times": {"this_property": ["r²SCAN+rVV10 single point with electric field gradients (70 atoms, 72 k-points): 28 s on 16 vCPUs (AMD EPYC).", "r²SCAN+rVV10 single point (70 atoms, 72 k-points): 41 s on 16 vCPUs (Intel Xeon).", "Together these used 18 vCPU-minutes."]}}